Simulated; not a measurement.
{"formula": "Bi2Mo3O12", "space_group": "P2_1/c", "property": "the electronic and static permittivities, Born charges and optical vibrations at Γ", "method": {"name": "the dielectric response, starting from the crystal as relaxed in PBE0", "program": "our DFT code", "run_in": "PBE0", "by_quantity": ["birefringence: PBE0, of the electrons alone, at long wavelengths; in size", "refractive index: PBE0, of the electrons alone, at long wavelengths"], "in_general": "Perturbation theory gives the electronic permittivity and, except in most magnets, the Born charges. Where it can't take the ground state's functional, another stands in. Harmonic vibrations give the ions' part. Against measurements, r²SCAN's electronic permittivity was typically 5% off (HSE06's 2%), at worst 31% high or 66% low, and the top frequency 3%. Across 120 crystals, r²SCAN's static permittivity was typically 4% off below 20, and 21% above. Our DFT code gives the electrons' response and force constants. A repeat uses VASP. Our own scripts take slopes where runs give only forces or Berry phases, impose symmetry and sum rules, find the modes, and apply Gonze and Lee's formulas.", "caveats": ["Our DFT code calculated the response to a field and the vibrations at Γ by perturbation theory in PBE0, for the relaxed crystal. The force constants come from a coarser k-mesh than usual, and are corrected by the change that r²SCAN shows between the two. The field's k-mesh was a little too coarse. So the response is corrected by two thirds of the change that r²SCAN shows from that mesh to a converged one, since HSE06's electronic permittivity changed by about that share in our tests.", "Those differ slightly, which adds to the error of any difference between the runs, and can by itself fail a check."]}, "structure": {"cell": {"a": 7.728, "b": 11.589, "c": 12.059, "beta": 113.94}, "sites": [["Bi", "4e", 0.0861, 0.1309, 0.4108], ["Bi", "4e", 0.257, 0.6349, 0.7498], ["Mo", "4e", 0.0359, 0.6118, 0.4184], ["Mo", "4e", 0.2667, 0.136, 0.8064], ["Mo", "4e", 0.4262, 0.6496, 0.1116], ["O", "4e", 0.0461, 0.2097, 0.8042], ["O", "4e", 0.0611, 0.0557, 0.2391], ["O", "4e", 0.1289, 0.2081, 0.0774], ["O", "4e", 0.1276, 0.5501, 0.5774], ["O", "4e", 0.1655, 0.0653, 0.6697], ["O", "4e", 0.2209, 0.6956, 0.1505], ["O", "4e", 0.2227, 0.6973, 0.4305], ["O", "4e", 0.3022, 0.5678, 0.9834], ["O", "4e", 0.3053, 0.0345, 0.9132], ["O", "4e", 0.3693, 0.2053, 0.4204], ["O", "4e", 0.4616, 0.05, 0.2802], ["O", "4e", 0.4965, 0.1855, 0.8025]], "relaxed_in": "PBE0", "starting_structure": "a calculated one from the Materials Project"}, "values": {"electronic_permittivity": 4.39, "static_permittivity": 21.3, "refractive_index": 2.094, "birefringence": 0.13, "lowest_optical_vibration_at_Γ_in_cm⁻¹": 30, "highest_vibration_at_Γ_without_the_longitudinal_shift_in_cm⁻¹": 1030, "highest_vibration_at_Γ_with_the_longitudinal_shift_in_cm⁻¹": 1030}, "notes_on_the_results": {"notes": ["Our DFT code calculated the response to a field and the vibrations at Γ by perturbation theory in PBE0, for the relaxed crystal. The force constants come from a coarser k-mesh than usual, and are corrected by the change that r²SCAN shows between the two. The field's k-mesh was a little too coarse. So the response is corrected by two thirds of the change that r²SCAN shows from that mesh to a converged one, since HSE06's electronic permittivity changed by about that share in our tests. Uncorrected, its mean is 4.34.", "Electronic permittivity ε∞, with the ions held: 4.19 along b, and from 4.23 to 4.74 in the plane of a and c, with a mean of 4.39. Well below the gap and above the vibrations, the mean gives a refractive index of 2.094, and the birefringence is 0.130.", "Born charges in e, as means over directions, with their range over an element's sites: Bi +4.97 to +5.09, Mo +4.99 to +5.78, O −2.79 to −1.30.", "Static permittivity, with the ions free and the cell held: 16.1 along b, and from 14.4 to 33.4 in the plane of a and c, with a mean of 21.3. Of the 16.9 that the ions add to the mean, 2.40 comes from the vibration at 91 cm⁻¹ (kinetic energy 38% Mo, 35% O and 27% Bi) and 1.49 from that at 91 cm⁻¹ (41% Mo, 30% Bi and 29% O). The lowest vibration that adds 0.1 or more is at 34 cm⁻¹ (59% Bi, 23% Mo and 18% O), and adds 0.14. The polar vibrations' mean frequency, weighted by what each adds and taken over inverse squares, is 95 cm⁻¹.", "Optical vibrations at Γ, without the longitudinal shift, run from 30 to 1030 cm⁻¹, and number 201. The lowest one's kinetic energy is 62% Bi, 21% Mo and 17% O, and the highest one's 88% O and 12% Mo. With the field that a long polar wave brings, the polar vibrations reach 1029 cm⁻¹ at most, so the highest frequency is still the 1030 of one that isn't polar."]}, "run_times": {"this_calculation": ["Our DFT code, PBE0 DFPT Γ-point phonons with their ground state (68 atoms, 4 k-points): 3.8 h on 32 vCPUs (AMD EPYC).", "Our DFT code, r²SCAN DFPT Γ-point phonons with their ground state, 2 runs (68 atoms): 6.0 min (12 k-points) and 7.1 min (4 k-points) on 16 vCPUs.", "Our DFT code, PBE0 single point (68 atoms, 4 k-points): 74 s on 16 vCPUs (Intel Xeon).", "Our DFT code, PBE0 DFPT permittivity and Born charges with their ground state (68 atoms, 4 k-points): 18 min on 32 vCPUs (AMD EPYC).", "Our DFT code, r²SCAN DFPT permittivity and Born charges with their ground state (68 atoms, 4 k-points): 7.4 min on 16 vCPUs (Intel Xeon).", "Our DFT code, r²SCAN DFPT permittivity and Born charges with their ground state (68 atoms, 12 k-points, further k-points of its own for the field's response): 2.3 min on 16 vCPUs (Intel Xeon).", "Together these used 137 vCPU-hours."]}}